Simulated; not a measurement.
{"formula": "VRh2Pt", "space_group": "P4/mmm", "property": "plasma frequency and Fermi velocity", "method": {"name": "r²SCAN", "program": "The DFT code and BoltzTraP2 26.3.1", "known_error": "In our tests on 28 metals, its plasma frequencies missed the measured ones by 13% in the median and were mostly too high, most of all in the magnets Fe and FeSn, at 1.7 and 2.6 times the measured."}, "notes": ["BoltzTraP2 interpolated the bands from 405 irreducible k-points. The sums over the Fermi surface are at 300 K, without spin–orbit coupling. The plasma frequency is Drude's, unscreened. All electrons are taken to have one mean free path λ, which isn't calculated. Correlations that make electrons heavier are left out.", "These are the figures of the magnetic order that is given, and can change much with that order.", "The remaining notes are on the crystal's structure and ground state.", "r²SCAN can give a metal moments that are too large, or that the real one lacks, and can choose the wrong order."], "values": {"plasma_frequency_eV": 5.01, "rms_fermi_velocity_1e5_m_per_s": 4.08, "resistivity_times_mean_free_path_1e-16_ohm_m2": 8.78, "lowest_plasma_frequency_eV": 4.92, "highest_plasma_frequency_eV": 5.18, "resistivity_times_mean_free_path_along_best_axis_1e-16_ohm_m2": 8.22, "resistivity_times_mean_free_path_along_worst_axis_1e-16_ohm_m2": 9.09}, "structure": {"cell": {"a": 3.834, "c": 3.771}, "sites": [["V", "1a", 0, 0, 0], ["Rh", "2e", 0, 0.5, 0.5], ["Pt", "1c", 0.5, 0.5, 0]], "relaxed_in": "r²SCAN", "starting_structure": "a calculated one from the Alexandria database"}, "ground_state": {"method": "r²SCAN", "program": "dft", "energy_above_hull_meV_per_atom": 0, "magnetic_order": "antiferromagnetic"}, "notes_on_the_results": {"notes": ["The plasma frequency is 4.92 eV in the ab plane and 5.18 along c, with a root mean square of 5.01. On their own k-mesh, these sums have 0.80 states per eV and atom at the Fermi level.", "The resistivity times λ is 9.09 × 10⁻¹⁶ Ω m² in the ab plane and 8.22 along c, with a harmonic mean of 8.78."]}, "run_times": {"this_property": ["r²SCAN single point with band energies, 5 runs (8 atoms, 2,025 k-points, spin-polarised): from 17 s (bands at 75 k-points) to 30 s (bands at 320 k-points) on 16 vCPUs (AMD EPYC), summing to 2.0 min.", "BoltzTraP2, band interpolation and Boltzmann transport, 3 runs (8 atoms, 26 bands): from 19 s (405 irreducible k-points) to 25 s (163 irreducible k-points) on 4 vCPUs (AMD EPYC), summing to 64 s.", "Together these used 36 vCPU-minutes."]}}